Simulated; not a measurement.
{"formula": "La2NbIr3Ge4", "space_group": "P-4m2", "property": "orbital make-up of the electronic states", "method": {"name": "r²SCAN, with Löwdin's projections of the states", "program": "our DFT code", "known_error": "In our tests on 61 crystals, our DFT code and VASP agreed within 0.05 eV on a centre and 1 point on a share nine times in ten, but another choice of orbitals often changes a share by 10 to 60% of itself, and typically moves a centre by 0.1 eV, or by 0.3 for an early metal's d and 0.7 for a metal's p."}, "notes": ["Our DFT code projects the states on free atoms' orbitals, made orthogonal by Löwdin's method, and our own script averages over energy, so counts and shares are approximate.", "A shell's centre is the mean energy of the middle 80% of its filled states, over all its element's atoms, and its marks are the means around their 10% and 90% points. Its count includes its share of the bonds, so a formally empty shell has one too.", "Energies are from the Fermi level, and states are counted down to −12 eV, or −17 for La 5d, Nb 4d, Ge 4s and Ge 4p. A shell may have gaps between its marks, so its centre is a mean and needn't be a level. Weight in a distant band can pull a mark far out, and the centre too.", "Densities of states are of both spins, and are converged to about 5%, except beside narrow peaks and in dips. Those at the Fermi level are averaged over about 0.1 eV, so beside a steep edge they take in its tail.", "The rest of the states lies in shells that aren't named, such as most elements' outer s, or in no orbital, as between the atoms. Most metals' empty p shells aren't projected on, so their neighbours' counts and shares take in part of that weight.", "The d shell of La is wide enough to take in part of the neighbours' states, so its weight in the filled states and at the Fermi level can be too high.", "The f shell of La is empty in the free atom, so its count is mixed in from other states, and its weight in the filled states and at the Fermi level depends much on the projection.", "These states are calculated without spin–orbit coupling, which would split Ir 5d."], "values": {"filled_shells": {"La 5d": {"electrons_per_atom": 2.1, "centre_eV": -2.79, "lower_mark_eV": -8.1, "upper_mark_eV": -0.4}, "La 4f": {"electrons_per_atom": 0.2, "centre_eV": -1.72, "lower_mark_eV": -4.9, "upper_mark_eV": -0.2}, "Nb 4d": {"electrons_per_atom": 4.2, "centre_eV": -2.22, "lower_mark_eV": -5.9, "upper_mark_eV": -0.4}, "Ir 5d": {"electrons_per_atom": 8.0, "centre_eV": -2.85, "lower_mark_eV": -5.0, "upper_mark_eV": -1.0}, "Ge 4s": {"electrons_per_atom": 1.3, "centre_eV": -9.18, "lower_mark_eV": -10.8, "upper_mark_eV": -4.6}, "Ge 4p": {"electrons_per_atom": 2.8, "centre_eV": -3.54, "lower_mark_eV": -6.7, "upper_mark_eV": -0.8}}, "states_at_the_fermi_level_per_eV_per_atom": 0.65, "mean_states_per_eV_per_atom_in_ranges_from_the_fermi_level": {"−1.5 to 0 eV": 0.65, "−0.3 to 0 eV": 0.66, "0 to 0.3 eV": 0.57, "0 to 1.5 eV": 0.59}, "shares_at_the_fermi_level_percent": {"Ir 5d": 30, "Ge 4p": 22, "La 5d": 20, "Nb 4d": 17, "La 4f": 3, "Ge 4s": 2, "the rest": 6}, "states_at_the_fermi_level_per_eV_per_atom_of_its_element": {"La 5d": 0.64, "La 4f": 0.1, "Nb 4d": 1.09, "Ir 5d": 0.66, "Ge 4s": 0.036, "Ge 4p": 0.36}}, "structure": {"cell": {"a": 4.251, "c": 10.71}, "sites": [["La", "2g", 0, 0.5, 0.2611], ["Nb", "1a", 0, 0, 0], ["Ir", "1b", 0.5, 0.5, 0], ["Ir", "2g", 0, 0.5, 0.6212], ["Ge", "1c", 0.5, 0.5, 0.5], ["Ge", "1d", 0, 0, 0.5], ["Ge", "2g", 0, 0.5, 0.8552]], "relaxed_in": "r²SCAN", "starting_structure": "a calculated one from the Alexandria database"}, "ground_state": {"method": "r²SCAN", "program": "our DFT code", "energy_above_hull_meV_per_atom": 93, "magnetic_order": "none"}, "notes_on_the_results": {"notes": ["Within 1.5 eV of the Fermi level the density of states, per eV and atom and averaged over about 0.1 eV, is highest (1.00) at the lower end of that range. Within 1.5 eV of the Fermi level it is lowest (0.38) at the upper end of that range."]}, "run_times": {"this_property": ["Our DFT code, r²SCAN single point with density of states (10 atoms, 256 k-points, 1,536-point k-mesh for the density of states): 61 s on 16 vCPUs (Intel Xeon)."]}}